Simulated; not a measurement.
{"formula": "CaHf(AsO4)2", "space_group": "I-4m2", "property": "effective masses", "method": {"name": "r²SCAN without spin–orbit coupling or phonons, as the bare bands' conductivity masses, averaged over each edge's carriers at 300 K", "program": "The DFT code and BoltzTraP2 26.3.1", "known_error": "We have no test on bands as narrow as its holes', whose masses depend strongly on the functional, and whose real carriers often hop as small polarons, while in our tests the electrons' masses of 12 semiconductors were 8% off HSE06's."}, "notes": ["A carrier's mass is the harmonic mean over directions.", "The distance to the next band is the least at one k-point, among the states within 0.1 eV of the edge.", "Coordinates of k are in the reciprocal axes of the conventional cell.", "The remaining notes are on the crystal's structure and ground state.", "The gap in r²SCAN is typically 20 to 30% too narrow, by our tests."], "structure": {"cell": {"a": 6.919, "c": 6.136}, "sites": [["Ca", "2a", 0, 0, 0], ["Hf", "2c", 0, 0.5, 0.25], ["As", "2b", 0, 0, 0.5], ["As", "2d", 0, 0.5, 0.75], ["O", "8i", 0.1926, 0, 0.6694], ["O", "8i", 0.3236, 0, 0.0608]], "relaxed_in": "r²SCAN", "starting_structure": "a calculated one from the Alexandria database"}, "values": {"electron_mass_mₑ": 0.47, "electron_masses_by_direction_mₑ": {"in the ab plane": 0.46, "along c": 0.5}, "electron_density_of_states_mass_mₑ": 0.46, "effective_density_of_conduction_states_at_300_K_per_cm3": 7.8e+18, "conduction_bottom_at": "Γ", "distance_to_the_next_conduction_band_eV": 1.4, "hole_mass_mₑ": 3.5, "hole_masses_by_direction_mₑ": {"in the ab plane": 2.8, "along c": 6.2}, "hole_density_of_states_mass_mₑ": 5.2, "effective_density_of_valence_states_at_300_K_per_cm3": 2.9e+20, "valence_top_at": "near k = (0, 0, 0.2)", "distance_to_the_next_valence_band_eV": 0.07}, "ground_state": {"method": "r²SCAN", "program": "dft", "energy_above_hull_meV_per_atom": 19, "magnetic_order": "none"}, "notes_on_the_results": {"notes": ["The valence band comes within 0.02 eV of its top at Γ too."]}, "run_times": {"this_property": ["r²SCAN single point with band energies, 4 runs (12 atoms, 4×4×4 k-mesh): from 7 s (bands at 1 k-point) to 16 s (bands at 55 k-points) on 4 vCPUs (AMD EPYC), summing to 46 s.", "r²SCAN single point with band energies, 3 runs (12 atoms, 4×4×4 k-mesh): from 15 s (bands at 320 k-points) to 25 s (bands at 170 k-points) on 16 vCPUs, summing to 57 s.", "BoltzTraP2, band interpolation and Boltzmann transport (12 atoms, 7 bands, 254 irreducible k-points): 12 s on 4 vCPUs (AMD EPYC).", "Together these used 19 vCPU-minutes."]}}